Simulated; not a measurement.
{"formula": "Nb8RhSi2Sb4", "space_group": "I-42m", "property": "Bader charges", "method": {"name": "r²SCAN, with Bader's analysis of the density", "program": "our DFT code", "known_error": "In our tests on over 100 crystals, our DFT code's and VASP's mean charges of an element differed by 0.01 e in the median, and by about 0.3 e at most, in perchlorates, where our DFT code's match a calculation with all the electrons."}, "notes": ["A Bader charge is not an oxidation state: in a salt it's usually smaller, and in an alloy it also counts how the atoms share the space.", "Our own script averages the atoms' charges, and gives any maximum of the density on a bond between two like atoms of a non-metal or metalloid to those atoms.", "Electrons between the atoms, as in an electride, count as an atom's unless the density has a maximum there.", "The values leave out spin–orbit coupling."], "structure": {"cell": {"a": 10.441, "c": 4.99}, "sites": [["Nb", "16j", 0.0823, 0.2935, 0.2432], ["Rh", "2a", 0, 0, 0], ["Si", "4c", 0, 0.5, 0], ["Sb", "8i", 0.1484, 0.1484, 0.7234]], "relaxed_in": "r²SCAN", "starting_structure": "a calculated one, made by putting other elements into a structure from the Materials Project or the Crystallography Open Database and relaxing it with the learned potential PET-OMat"}, "values": {"mean_charges_e": {"Nb": 0.76, "Rh": -0.65, "Si": -1.11, "Sb": -0.8}, "mean_basin_volumes_Å3": {"Nb": 15.6, "Rh": 20.4, "Si": 15.5, "Sb": 23.9}}, "ground_state": {"method": "r²SCAN", "program": "our DFT code", "energy_above_hull_meV_per_atom": 18, "magnetic_order": "none"}, "run_times": {"this_property": ["Our DFT code, r²SCAN single point with Bader charges (15 atoms, 320 k-points): 97 s on 4 vCPUs (Intel Xeon)."]}}